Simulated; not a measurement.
{"material": "amorphous Sb₂₇In₇Se₆₆", "family": "infrared chalcogenide glasses", "design": {"base": "Se", "second": "In", "second_percent": 7, "third": "Sb", "third_percent": 27, "fourth": null, "fourth_percent": 0}, "nominal_atomic_percent": {"In": 7.0, "Sb": 27.0, "Se": 66.0}, "method": "One cell of this glass. A learned potential (a NEP) made a melt of about 100 atoms at 1400 K. The DFT code then cooled it on r²SCAN+rVV10's own forces, from 1200 to 300 K at 14 K/ps under 0.3 GPa, at Γ, with large-core PAW datasets, a cutoff of 300 eV, a smearing of 0.15 eV, steps of 10 fs and a loose convergence of the electrons. It then relaxed the atoms and the volume at 0 K, with its usual datasets. One cell's values scatter about the glass's. The load was chosen to bring six trial glasses near their measured densities when a learned potential cooled them. So fast a quench leaves more disorder than a real glass has, and the composition may really crystallise or unmix. The DFT code calculated the cells in r²SCAN+rVV10 at Γ, without spin. A cell counts as relaxed if no force is over 0.15 eV/Å. A learned potential proposes how the ions follow a strain or a field, and directions in which it slides are pinned. That can leave one cell's modulus a fifth too high. The moduli are Voigt's averages, an upper bound. Neighbours are counted within 0.4 Å of the sum of their covalent radii but not across four-membered rings, and their means are over the atoms. The mean bond length averages each kind of bond's median. The formation energy is from the elements' crystals, in the same build and at the same cutoff but on their own k-meshes, with no correction. The electrons' responses are plain r²SCAN's. ε∞ and the Born charges are by perturbation theory, on a shifted 2×2×2 mesh. The spectrum is the DFT code's, of independent electrons on a 2×2×2 mesh, with the empty bands raised by HSE06's shift. Tauc's line is fitted where α is 100,000 to 400,000 per cm. The index is at 1550 nm, from that spectrum alone. The index leaves out the defects' absorption, below the Tauc gap or under 0.25 eV in r²SCAN. From that cut up to the foot of the range of Tauc's fit, or to 0.2 eV above the cut if that is higher, ε₂ is capped by a curve of Tauc's form, (1 − cut/E)², which is scaled to meet the spectrum there, so that ε₂ falls to zero with no step. That shape is a choice. The cut, and the share of ε₂ that the cap keeps, are the whole glass's. A nearly gapless cell's index can be a fifth from the others'. In plain r²SCAN this cell's gap is 1.30 eV at Γ, but 1.21 eV on the spectrum's mesh, so a gap at Γ overstates its band gap.", "check_against_measurements": "None of these values has been checked against measurements.", "atoms_in_the_cell": {"In": 7, "Sb": 27, "Se": 66}, "density_g_per_cm3": 4.98, "youngs_modulus_gpa": null, "mean_coordination": 2.58, "mean_bond_length_angstrom": 2.593, "formation_energy_ev_per_atom": -0.204, "static_dielectric_constant": 20.872, "refractive_index": 3.0, "tauc_gap_ev": 1.477, "bulk_modulus_gpa": null, "shear_modulus_gpa": null, "electronic_dielectric_constant": 9.048, "hse06_gap_between_levels_at_gamma_ev": 1.713, "failures": [], "structure_relaxed_by_dft": {"cubic_cell_side_angstrom": 14.585, "positions_angstrom": {"In": [[1.21, 0.31, 0.285], [10.502, 7.027, 2.404], [14.57, 11.022, 7.531], [10.423, 11.297, 14.121], [8.47, 14.533, 13.944], [13.91, 3.788, 5.975], [11.906, 8.788, 10.372]], "Sb": [[9.277, 11.781, 6.622], [10.877, 6.071, 6.294], [7.045, 8.176, 6.41], [13.171, 12.536, 11.11], [7.746, 0.126, 8.872], [3.599, 9.896, 8.056], [11.603, 11.191, 2.962], [3.066, 6.722, 10.1], [8.243, 10.611, 11.122], [7.362, 3.697, 3.127], [3.436, 2.594, 4.569], [12.001, 0.781, 13.598], [0.156, 7.542, 5.158], [0.31, 1.608, 9.739], [3.051, 9.712, 1.604], [7.396, 9.828, 1.866], [5.573, 2.678, 14.124], [11.451, 4.952, 12.119], [1.157, 11.196, 13.184], [13.715, 0.002, 3.747], [1.049, 4.204, 12.475], [5.664, 11.584, 4.668], [4.648, 6.411, 2.29], [11.133, 1.546, 7.562], [2.221, 13.167, 5.758], [9.56, 0.32, 4.012], [8.203, 6.458, 11.634]], "Se": [[6.422, 0.617, 0.819], [5.978, 4.569, 8.44], [3.639, 2.606, 1.325], [12.465, 4.862, 14.478], [12.14, 9.724, 5.039], [6.744, 8.551, 11.5], [1.268, 8.749, 7.694], [13.031, 7.136, 7.172], [3.184, 10.873, 4.924], [9.681, 12.973, 8.928], [4.64, 7.612, 7.155], [3.075, 2.472, 7.163], [5.2, 2.384, 8.163], [3.377, 12.193, 14.164], [5.253, 5.265, 10.572], [2.762, 4.812, 1.417], [8.99, 6.358, 9.131], [7.975, 13.929, 5.859], [11.558, 13.565, 4.967], [12.352, 11.122, 8.903], [12.282, 3.827, 8.034], [7.91, 11.668, 13.536], [4.699, 13.966, 6.461], [2.349, 7.558, 2.953], [1.89, 3.61, 10.105], [14.193, 7.888, 11.165], [11.269, 9.277, 1.107], [8.254, 6.002, 3.791], [0.85, 9.296, 0.275], [2.662, 6.277, 12.607], [12.322, 10.512, 12.514], [4.935, 8.275, 0.388], [5.376, 4.33, 4.724], [1.359, 5.288, 5.641], [1.864, 0.002, 11.108], [7.229, 0.55, 11.538], [14.116, 13.028, 14.132], [9.838, 2.169, 13.516], [10.204, 8.269, 4.82], [6.047, 8.96, 4.038], [9.874, 8.504, 8.756], [13.717, 5.614, 10.859], [3.538, 9.216, 10.601], [13.304, 2.454, 11.603], [14.482, 1.254, 5.873], [6.733, 4.699, 0.76], [2.544, 1.377, 12.904], [5.832, 11.83, 1.965], [9.999, 2.495, 5.387], [11.989, 4.642, 4.258], [6.113, 11.961, 10.156], [4.953, 0.418, 4.353], [14.34, 11.689, 5.064], [2.824, 13.324, 1.572], [5.489, 13.504, 11.764], [13.169, 6.366, 3.115], [10.515, 7.462, 12.44], [1.796, 12.73, 8.297], [9.208, 2.254, 9.137], [11.118, 14.026, 11.498], [12.601, 1.852, 2.253], [9.031, 11.513, 3.297], [0.308, 2.265, 1.788], [10.595, 13.605, 0.727], [10.294, 4.976, 0.823], [6.968, 10.605, 7.361]]}}, "notes_on_the_results": {"why_null": "Values of youngs_modulus_gpa, bulk_modulus_gpa and shear_modulus_gpa that aren't known to be sound are left out."}, "run_times": ["melt and quench on a learned NEP in LAMMPS, and an anneal on PET-MAD-S 1.6, of which only 4 hot melts are used here, 6 runs (100 atoms): 1,409 to 2,095 s each on 4 vCPUs (AMD EPYC).", "r²SCAN+rVV10 dynamics in the DFT code, for one of a quench's four stages, 16 runs (100 atoms): 181 to 277 s each on one H100.", "r²SCAN+rVV10 relaxation, 4 runs (100 atoms): 90 to 213 s each on 8 vCPUs (AMD EPYC).", "r²SCAN optical spectrum and HSE06 levels in the DFT code, 4 runs (100 atoms): 139 to 321 s each on 16 vCPUs (AMD EPYC, Intel Xeon).", "r²SCAN+rVV10 elastic constants in the DFT code, with the ions' moves proposed by the learned potential PET-MAD-S 1.6, 4 runs (100 atoms): 178 to 427 s each on 16 vCPUs (AMD EPYC, Intel Xeon).", "r²SCAN response to a field in the DFT code, 4 runs (100 atoms): 21 to 25 s each on one H100.", "r²SCAN+rVV10 force constants in the DFT code, along moves proposed by the learned potential PET-MAD-S 1.6, 4 runs (100 atoms): 150 to 285 s each on 16 vCPUs (AMD EPYC, Intel Xeon)."]}